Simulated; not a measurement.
{"formula": "Cs2SeBr6", "space_group": "Fm-3m", "property": "effective masses", "method": {"name": "r²SCAN+rVV10 without spin–orbit coupling or phonons, as the bare bands' conductivity masses, averaged over each edge's carriers at 300 K", "program": "The DFT code and BoltzTraP2 26.3.1", "known_error": "In our tests against HSE06 with spin–orbit coupling, r²SCAN's mean masses were 8% off for the electrons of 12 semiconductors and 13% off for the holes of nine, which were mostly too light."}, "notes": ["The distance to the next band is the least at one k-point, among the states within 0.1 eV of the edge.", "Spin–orbit coupling splits a degenerate valence top, and in our tests on nine cubic crystals made the holes' density-of-states mass 1.8 times lighter.", "The remaining notes are on the crystal's structure and ground state.", "The gap of a halide in r²SCAN+rVV10 is typically 25 to 35% too narrow, by our tests."], "caution": "Some of these results are doubtful; see the notes after them.", "values": {"electron_mass_mₑ": 0.42, "electron_density_of_states_mass_mₑ": 1.0, "effective_density_of_conduction_states_at_300_K_per_cm3": 2.6e+19, "conduction_bottom_at": "L", "distance_to_the_next_conduction_band_eV": 1.09, "hole_mass_mₑ": 1.7, "hole_density_of_states_mass_mₑ": 6.7, "effective_density_of_valence_states_at_300_K_per_cm3": 4.4e+20, "valence_top_at": "Γ", "distance_to_the_next_valence_band_eV": 0.0}, "structure": {"cell": {"a": 10.679}, "sites": [["Cs", "8c", 0.25, 0.25, 0.25], ["Se", "4a", 0, 0, 0], ["Br", "24e", 0.2426, 0, 0]], "relaxed_in": "r²SCAN+rVV10", "starting_structure": "a calculated one, made by putting other elements into a structure from the Materials Project or the Crystallography Open Database and relaxing it with the learned potential PET-OMat"}, "ground_state": {"method": "r²SCAN+rVV10", "program": "dft", "energy_above_hull_meV_per_atom": 0, "magnetic_order": "none"}, "notes_on_the_results": {"notes": ["Three bands meet at the valence top, to within 5 meV.", "HSE06 puts the valence top at W, so the holes' masses may differ from these."]}, "run_times": {"this_property": ["r²SCAN+rVV10 single point with band energies, 2 runs (9 atoms, 3×3×3 k-mesh): 9 s (bands at 16 k-points) and 15 s (bands at 36 k-points) on 4 vCPUs (Intel Xeon).", "r²SCAN+rVV10 single point with band energies, 4 runs (9 atoms, 3×3×3 k-mesh): from 8 s (bands at 246 k-points) to 17 s (bands at 320 k-points) on 16 vCPUs (Intel Xeon), summing to 47 s.", "BoltzTraP2, band interpolation and Boltzmann transport (9 atoms, 7 bands, 354 irreducible k-points): 9 s on 4 vCPUs (AMD EPYC).", "Together these used 15 vCPU-minutes."]}}